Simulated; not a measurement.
{"formula": "HoWB4", "space_group": "Pbam", "property": "effective masses", "method": {"name": "r²SCAN without spin–orbit coupling or phonons, as the bare bands' conductivity masses, averaged over each edge's carriers at 300 K", "program": "Our DFT code and BoltzTraP2 26.3.1", "known_error": "We have no test with 4f electrons in the core, and in our tests against HSE06 with spin–orbit coupling, r²SCAN's mean masses were 8% off for the electrons of 12 semiconductors and 13% off for the holes of nine, which were mostly too light."}, "notes": ["A carrier's mass is the harmonic mean over directions.", "The distance to the next band is the least at one k-point, among the states within 0.1 eV of the edge.", "Real 4f levels, which are left out, can lie within the gap, and then take the place of a band edge.", "Spin–orbit coupling splits a degenerate valence top, and can make the holes' density-of-states mass lighter.", "Coordinates of k are in the reciprocal axes of the conventional cell.", "The remaining notes are on the crystal's structure and ground state.", "Ho is calculated as trivalent, with its 4f electrons held in the core, so their moment and levels are left out. Its PAW file is pslibrary's, regenerated with an added f projector that was set by agreement with VASP.", "In an intermetallic compound, boride, carbide or silicide of a transition metal, the gap in r²SCAN can be too wide as well as too narrow.", "The ground state's values with spin–orbit coupling are our DFT code's without it, plus the changes that VASP finds in r²SCAN, since our DFT code can't add it with our PAW files that hold 4f electrons in the core."], "structure": {"cell": {"a": 6.009, "b": 11.61, "c": 3.608}, "sites": [["Ho", "4g", 0.1275, 0.1493, 0], ["W", "4g", 0.1303, 0.4159, 0], ["B", "4h", 0.0236, 0.6935, 0.5], ["B", "4h", 0.114, 0.5475, 0.5], ["B", "4h", 0.1335, 0.9681, 0.5], ["B", "4h", 0.213, 0.8136, 0.5]], "relaxed_in": "r²SCAN", "starting_structure": "a calculated one from the Materials Project"}, "values": {"electron_mass_mₑ": 0.51, "electron_masses_by_direction_mₑ": {"along c": 0.38, "along a": 0.49, "along b": 0.77}, "electron_density_of_states_mass_mₑ": 1.7, "effective_density_of_conduction_states_at_300_K_per_cm3": 5.4e+19, "conduction_bottom_at": "near k = (0.38, 0, 0.11)", "distance_to_the_next_conduction_band_eV": 0.06, "hole_mass_mₑ": 0.36, "hole_masses_by_direction_mₑ": {"along c": 0.15, "along a": 0.87, "along b": 2.3}, "hole_density_of_states_mass_mₑ": 1.1, "effective_density_of_valence_states_at_300_K_per_cm3": 2.9e+19, "valence_top_at": "zone-boundary point k = (0.5, 0, 0)", "distance_to_the_next_valence_band_eV": 0.0}, "ground_state": {"method": "r²SCAN", "program": "our DFT code", "energy_above_hull_meV_per_atom": 0, "magnetic_order_without_4f_moments": "none"}, "notes_on_the_results": {"notes": ["Two bands meet at the valence top."]}, "run_times": {"this_property": ["Our DFT code, r²SCAN single point with band energies, 6 runs (24 atoms, 135 k-points): from 10 s (bands at 50 k-points) to 22 s (bands at 320 k-points) on 16 vCPUs, summing to 99 s.", "Our DFT code, r²SCAN single point with band energies (24 atoms, 135 k-points, bands at 2 k-points): 15 s on 4 vCPUs (AMD EPYC).", "BoltzTraP2, band interpolation and Boltzmann transport (24 atoms, 5 bands, 766 irreducible k-points): 18 s on 4 vCPUs (AMD EPYC).", "Together these used 29 vCPU-minutes."]}}